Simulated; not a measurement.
{"formula": "Cd(VO)2(PO4)2", "space_group": "Fdd2", "property": "magnetic ordering temperature, exchange couplings and magnons", "method": {"name": "r²SCAN+U (U = 1 eV on V) fit to collinear orders' energies, with a classical Monte Carlo", "program": "The DFT code and UppASD 6.0.2", "known_error": "On oxides and fluorides with a U it was mostly too low, and came within a quarter of the measured ordering temperature for 7 of 9 in our first test but only 1 of 11 in a second, where it gave 0.1 to 2 times the measured one, and it was far too high for a ferromagnetic iodide."}, "notes": ["These values belong to the calculated collinear order, which may well not be the real one, and another order would have others.", "The couplings are from the energies of collinear orders, with the relaxed crystal held. 21 runs were made, in cells of up to 60 atoms. The k-meshes have 16 to 32 points.", "The model leaves out anisotropy, which can hold a collinear order against a small gain.", "The Curie–Weiss temperature is much rougher than an ordering temperature, and can have the wrong sign where couplings compete.", "A coupling's neighbours are the number of such pairs that an atom of its first site has, on average.", "With the same couplings, quantum spins S would have mean-field and Curie–Weiss temperatures (S + 1)/S times as large as these classical ones.", "With a U the couplings and magnons may still be too strong. Classical spins order too low, which can hide that in the temperature.", "The remaining notes are on the crystal's structure and ground state.", "r²SCAN+U can choose the wrong magnetic order, or give one to a crystal that really has none.", "A U can give moments to a compound with one d electron that really has none, as it does the metal SrVO₃, and VO₂, whose ions really pair."], "caution": "Some of these results are doubtful; see the notes after them.", "structure": {"cell": {"a": 11.474, "b": 15.952, "c": 7.174}, "sites": [["Cd", "8a", 0, 0, 0], ["V", "16b", 0.1114, 0.1186, 0.6067], ["P", "16b", 0.0003, 0.2082, 0.9947], ["O", "16b", -0.0005, 0.0824, 0.492], ["O", "16b", 0.012, 0.1496, 0.8272], ["O", "16b", 0.0139, 0.3472, 0.6673], ["O", "16b", 0.1065, 0.2331, 0.4731], ["O", "16b", 0.1098, 0.2646, 0.015]], "relaxed_in": "r²SCAN+U (U = 1 eV on V)", "starting_structure": "a measured one from the Crystallography Open Database"}, "values": {"curie_temperature_K": null, "mean_field_temperature_K": null, "curie_weiss_temperature_K": 6.1, "model_keeps_the_order": false, "magnon_bandwidth_meV": null, "mean_spins_with_what_they_induce_μB": {"V": 1.0}, "chief_couplings": [{"pair": "V–V", "distance_Å": 3.39, "neighbours": 2, "J_meV": 1.11}, {"pair": "V–V", "distance_Å": 4.38, "neighbours": 2, "J_meV": -0.04}, {"pair": "V–V", "distance_Å": 4.56, "neighbours": 1, "J_meV": -0.14}, {"pair": "V–V", "distance_Å": 5.26, "neighbours": 1, "J_meV": -0.13}, {"pair": "V–V", "distance_Å": 6.08, "neighbours": 2, "J_meV": 0.16}, {"pair": "V–V", "distance_Å": 6.1, "neighbours": 2, "J_meV": -0.36}, {"pair": "V–V", "distance_Å": 6.1, "neighbours": 2, "J_meV": 0.09}, {"pair": "V–V", "distance_Å": 6.7, "neighbours": 2, "J_meV": -0.12}, {"pair": "V–V", "distance_Å": 6.77, "neighbours": 2, "J_meV": 0.04}, {"pair": "V–V", "distance_Å": 6.97, "neighbours": 2, "J_meV": 0.01}, {"pair": "V–V", "distance_Å": 7.17, "neighbours": 2, "J_meV": 0.01}, {"pair": "V–V", "distance_Å": 7.46, "neighbours": 2, "J_meV": 0.02}]}, "ground_state": {"method": "r²SCAN+U", "program": "dft", "energy_above_hull_meV_per_atom": 0, "magnetic_order": "ferromagnetic", "kind_of_order_is_decided_in_this_method": false}, "notes_on_the_results": {"notes": ["They are fitted to E = −Σ J e·e over pairs of unit vectors, so a positive J favours parallel spins. There are 13 couplings, out to 7.5 Å, which take in those of longer bonds. Of the couplings, 1 is too small to tell from none, and taken as none. The fit misses the energies by 0.00 meV per spin, where those energies span 1.8 meV per spin.", "All of one atom's couplings add up to: V +1.58 meV.", "Cooled in UppASD, the model ends in a spiral or canted state, 0.69 meV per spin below this order. That gain is 46.8% of the cooled state's energy. In that state the V–V pairs at 6.08 Å that are parallel in this order have a mean cosine of 0.00, and the V–V pairs at 6.10 Å that are parallel in this order have a mean cosine of −0.48.", "In a classical Monte Carlo (UppASD) the cooled state orders at 4.5 K, against 12 K in mean field. Since that state isn't the collinear order that was calculated, neither of its temperatures is given as a value. In one direction its order has next to no stiffness, since its layers or chains are hardly coupled or since couplings cancel, and a lone layer or chain of such spins never quite orders. So the Monte Carlo's figure is only an estimate: the temperature at which the order spreads across the finite sample that was simulated, or across one of its layers. Whether and where the real crystal orders would depend on its anisotropy and on quantum fluctuations, which are left out.", "The remaining notes are on the crystal's structure and ground state.", "The magnetic order is undecided, since the lowest states are too close to rank with confidence.", "The gap depends on the order: in r²SCAN+U and on the same k-points, another state, with opposed spins and no net moment, has a gap that is 0.06 eV wider."]}, "run_times": {"this_property": ["r²SCAN+U single point, 20 runs (spin-polarised): from 16 s (30 atoms, 32 k-points) to 59 s (60 atoms, 18 k-points) on 16 vCPUs (AMD EPYC), summing to 12 min.", "r²SCAN+U single point (30 atoms, 32 k-points, spin-polarised): 47 s on 4 vCPUs (AMD EPYC).", "UppASD, classical Heisenberg Monte Carlo temperature scan with the model's ground state (4 spins and 44 couplings per cell, supercells of some thousands of spins): 84 s on 16 vCPUs (AMD EPYC).", "Together these used 3.7 vCPU-hours."]}}